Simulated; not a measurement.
{"property": "core-level binding energies and their shifts (XPS)", "surface": "fluorinated bixbyite Y₂O₃(111), with 3.1 bridging F per nm²", "species": "AcOH (acetic acid), after a reaction on the surface. It is split into C2H3O2 (bonded to the surface's Y) and H (bonded to the surface's O). Within the adsorbate 1 O–H bond opened.", "structure_from": "r²SCAN+rVV10 in our DFT code relaxed it, after a search with a learned potential. That search was for the whole adsorbate and met this product on the way, so other products may lie lower, and the barrier to it wasn't calculated. In that functional it lies at -2.71 eV from the clean slab and the free adsorbate.", "series": ["Core levels of the products of the adsorption of AcOH on fluorinated crystalline oxides, changing the oxide", "Core levels of the products of the adsorption of AcOH on bixbyite Y₂O₃(111), changing how the surface is ended"], "slab": "The slab was cut from the bulk crystal, with 3 trilayers, of which the lowest is held. Some of the top layer's O were each exchanged for two F, at places that were sought with the learned potential PET-MAD and ranked in r²SCAN+rVV10. Its back has the same ending, which is held too. Here its cell has 12 F, 68 O, 48 Y, 2 C and 4 H in all, on 1.94 nm², which makes 0.52 of the added species per nm².", "definition": "A binding energy is the energy that takes one electron out of that atom's core shell, with the other electrons relaxed and the nuclei held, as in the main line of an X-ray photoelectron spectrum (XPS). It counts from the clean face's vacuum level, with the substrate's own lines held where they are on the clean face, as spectra are aligned in practice. A measured spectrum counts from the sample's Fermi level, and so lies several eV lower, so it's the distances between the lines here, the substrate's included, that compare with one. A shift is this line less the other, so that a positive one is a higher binding energy. Its initial-state part is the change in the depth of the shell's Kohn–Sham level without a hole, and its final-state part is the rest, which is negative where the hole is better screened. Satellites, multiplets and vibrations are left out.", "method": "Plane-wave PAW DFT in VASP 6.6.1, in r²SCAN, HSE06 and PBEsol, all on that one structure, with a cutoff of 450 eV, real-space projectors, Gaussian smearing of 0.05 eV, the Γ point, and the Coulomb kernel cut off across the vacuum. The PAW files are F, O, Y_sv, C and H. Each energy is the difference of two self-consistent total energies, with and without the hole (ΔSCF). The hole is spherical and has no spin, and the rest of the core is frozen. The runs have no spin. The electron leaves the slab. Our own classical correction turns the thin slab, with a hole in every cell, into a thick solid with one hole. It treats the hole as a charge in a layered dielectric (after Komsa and Pasquarello, Phys. Rev. Lett. 110, 095505, 2013), whose permittivity is the slab's own answer to a field in r²SCAN. With a hole the bands' fillings are held, with few or no empty bands, so VASP's warnings of too few bands and of their order are expected. The energy is minimised until a step gains under 3 meV, or for at most 16 steps (twice, if those still gain over 30), in PBEsol from the ground state's orbitals, and then in each other functional from the last one's. That aims at the state which grows out of the ground state, though where the hole pulls an empty level down, electrons can drift into it. Charges are Bader's, from critic2, and count the hole's own. They're only a rough guide to a shift, since a hole makes its atom's basin swell, and the border between two atoms of one element moves easily. So a species' gain of Bader electrons overstates what the hole draws from the slab, most of all where its atom is bonded to the surface. A bond here is a distance within about 0.4 Å of the sum of two covalent radii.", "scale": "The calculation gives only differences, so each functional is made to match one measured line of each element, which no shift depends on: O 1s at 539.9 eV in H2O gas (as given by Ozaki et al., 2016); C 1s at 290.84 eV in CH4 gas (as given by Wang and Chong, 2025); Y 3d5/2 at 155.8 eV from the Fermi level in yttrium (as given by the X-Ray Data Booklet), with HSE06 made to match r²SCAN on YCp3 gas instead. ", "known_errors": "Our lab check was on OH, water and small molecules on oxides, half of them on TiO₂. r²SCAN missed 14 measured shifts between two lines of one element in one sample by 0.30 eV on average, or 11% of their mean size (HSE06 by 0.31 eV and PBEsol by 0.29 eV), and by 1.1 at most, and had the right sign in 14 of the 14 of 0.2 eV or more. It missed 4 distances between lines of unlike elements by 0.34 eV on average, or 0.16% (HSE06 by 0.26 eV and PBEsol by 0.53 eV), and by 0.5 at most. That met our own marks. It had no case like this one, with such a species on this sort of substrate, so these values' errors may be larger. A transition metal's own line in a compound is less sure: r²SCAN missed 6 measured shifts of Ti, Cr, Fe and Co between gases by 0.45 eV on average, or 18% (HSE06 by 0.30 eV). The scale of Y is set in a metallic crystal, and carries over to other materials less well. On such scales r²SCAN's binding energies of gases were off from measurements by -0.1 to +0.1 eV for Sn, -1.2 to -0.3 eV for Ti, -1.1 to -0.3 eV for Cr, +0.3 to +0.4 eV for Fe and +0.2 to +0.9 eV for Co (at most 0.3%), and no other element was tested. A distance between such a line and another element's has that error too, and shifts between like compounds should be surer. On the molecules by which we chose the PAW files, r²SCAN's shifts differed on average from those of all-electron PySCF, whose whole core relaxes, by 0.03 eV for O (2%; 8 molecules; 0.05 eV in the final-state part alone), 0.05 eV for C (1%; 10 molecules; 0.03 eV in the final-state part alone) and 0.01 eV for Y (1%; 3 molecules; 0.03 eV in the final-state part alone). In tests on a few insulators and semiconductors, a line moved by 0.03 eV on average and 0.16 at most with the holes twice as far apart, at the same coverage (21 holes, in PBEsol); by 0.03 eV on average and 0.10 at most with a thicker slab (9 holes, in PBEsol); by 0.01 eV on average and 0.08 at most with a finer k-mesh (15 holes, in PBEsol); by 0.03 eV on average and 0.13 at most with a cutoff of 600 eV and exact projectors (9 holes, in r²SCAN). Between our thin slabs of one compound, the distance of the substrate's own lines from each other varies by up to about 0.4 eV (0.7 in SrTiO₃). No shift of a surface species from a free molecule was checked against measurements, and such a one also has the error of the face's vacuum level. The lines are for this coverage, and include the field of the species in the other cells. In three PBEsol tests outside metals, a quarter of the coverage moved a line by 0.14 to 0.37 eV, or 14 to 27% of the species' change to the vacuum level. A line also depends on its structure: bonds 0.02 Å shorter moved one molecule's Hf 4f by 0.22 eV.", "substrate": {"about": "Its own lines are of a hole on one atom near the clean slab's middle, which is only 4 Å under its outermost atoms, moved by their initial-state shifts to the mean of that element's atoms there.", "binding_energy_eV": {"Y 3d5/2": {"r²SCAN": 160.91, "HSE06": 161.03, "PBEsol": 160.84}, "O 1s": {"r²SCAN": 533.97, "HSE06": 533.92, "PBEsol": 534.22}}, "standard_deviation_of_those_atoms'_levels_in_r²SCAN_eV": {"Y": 0.19, "O": 0.12}, "electronic_permittivity_in_the_slab's_middle_in_r²SCAN": 3.8, "change_of_the_vacuum_level_from_the_clean_face's_in_r²SCAN_eV": -0.11}, "lines": [{"line": "O 1s", "atom": "O1", "which_is": "O in C2H3O2, bonded to C, and to 2 Y of the surface", "atoms_like_it_with_itself": 1, "bond_lengths_ang": {"C": [1.29], "surface Y": [2.55, 2.58]}, "height_over_the_clean_face's_outermost_heavy_atom_ang": 0.1, "binding_energy_eV": {"r²SCAN": 536.64, "HSE06": 536.6, "PBEsol": 536.69}, "shifts": [{"from": "the substrate's own line", "eV": {"r²SCAN": 2.67, "HSE06": 2.69, "PBEsol": 2.47}, "initial-state_part_in_r²SCAN_eV": 1.55, "final-state_part_in_r²SCAN_eV": 1.12}, {"from": "free AcOH's O bonded to C", "eV": {"r²SCAN": -1.54, "HSE06": -1.59, "PBEsol": -1.57}, "initial-state_part_in_r²SCAN_eV": 0.21, "final-state_part_in_r²SCAN_eV": -1.75}], "in_r²SCAN": {"bader_charge_without_and_with_the_hole_e": [-1.33, -0.76], "species'_gain_of_bader_electrons_with_the_hole": 0.15, "correction_for_the_hole's_images_already_included_eV": 1.81}}, {"line": "C 1s", "atom": "C2", "which_is": "C in C2H3O2, bonded to 2 O and C", "atoms_like_it_with_itself": 1, "bond_lengths_ang": {"O": [1.25, 1.29], "C": [1.5]}, "height_over_the_clean_face's_outermost_heavy_atom_ang": 1.1, "doubt": "Its energy was slow to settle, probably as electrons drifted into a level that the hole pulls down. So every functional's value may include some or all of that transfer, and a measured line may be split, or lie higher. ", "binding_energy_eV": {"r²SCAN": 293.5, "HSE06": 293.84, "PBEsol": 293.39}, "shifts": [{"from": "free AcOH's C bonded to 2 O and C", "eV": {"r²SCAN": -1.76, "HSE06": -1.64, "PBEsol": -1.78}, "initial-state_part_in_r²SCAN_eV": 0.05, "final-state_part_in_r²SCAN_eV": -1.81}], "in_r²SCAN": {"bader_charge_without_and_with_the_hole_e": [1.64, 0.44], "species'_gain_of_bader_electrons_with_the_hole": 0.29, "correction_for_the_hole's_images_already_included_eV": 1.81}}, {"line": "O 1s", "atom": "O3", "which_is": "O in C2H3O2, bonded to C, and to Y of the surface", "atoms_like_it_with_itself": 1, "bond_lengths_ang": {"C": [1.25], "surface Y": [2.35]}, "height_over_the_clean_face's_outermost_heavy_atom_ang": 0.9, "binding_energy_eV": {"r²SCAN": 536.78, "HSE06": 536.77, "PBEsol": 536.84}, "shifts": [{"from": "the substrate's own line", "eV": {"r²SCAN": 2.81, "HSE06": 2.85, "PBEsol": 2.62}, "initial-state_part_in_r²SCAN_eV": 1.54, "final-state_part_in_r²SCAN_eV": 1.27}, {"from": "free AcOH's O bonded to C", "eV": {"r²SCAN": -1.41, "HSE06": -1.43, "PBEsol": -1.42}, "initial-state_part_in_r²SCAN_eV": 0.2, "final-state_part_in_r²SCAN_eV": -1.61}], "in_r²SCAN": {"bader_charge_without_and_with_the_hole_e": [-1.27, -0.72], "species'_gain_of_bader_electrons_with_the_hole": 0.15, "correction_for_the_hole's_images_already_included_eV": 1.85}}, {"line": "C 1s", "atom": "C4", "which_is": "C in C2H3O2, bonded to 3 H and C", "atoms_like_it_with_itself": 1, "bond_lengths_ang": {"H": [1.09, 1.09, 1.09], "C": [1.5]}, "height_over_the_clean_face's_outermost_heavy_atom_ang": 2.5, "binding_energy_eV": {"r²SCAN": 290.41, "HSE06": 290.46, "PBEsol": 290.38}, "shifts": [{"from": "free AcOH's C bonded to 3 H and C", "eV": {"r²SCAN": -1.16, "HSE06": -1.15, "PBEsol": -1.18}, "initial-state_part_in_r²SCAN_eV": -0.12, "final-state_part_in_r²SCAN_eV": -1.04}], "in_r²SCAN": {"bader_charge_without_and_with_the_hole_e": [-0.02, -1.1], "species'_gain_of_bader_electrons_with_the_hole": 0.1, "correction_for_the_hole's_images_already_included_eV": 2.04}}, {"line": "Y 3d5/2", "atom": "Y5", "which_is": "surface Y bonded to 5 O, and to O of the species", "atoms_like_it_with_itself": 3, "bond_lengths_ang": {"O": [2.23, 2.26, 2.26, 2.28, 2.34], "species O": [2.58]}, "height_over_the_clean_face's_outermost_heavy_atom_ang": -1.4, "binding_energy_eV": {"r²SCAN": 161.42, "HSE06": 161.54, "PBEsol": 161.32}, "shifts": [{"from": "the substrate's own line", "eV": {"r²SCAN": 0.51, "HSE06": 0.52, "PBEsol": 0.49}, "initial-state_part_in_r²SCAN_eV": 0.48, "final-state_part_in_r²SCAN_eV": 0.03}], "in_r²SCAN": {"bader_charge_without_and_with_the_hole_e": [2.23, 2.54], "correction_for_the_hole's_images_already_included_eV": 1.6}}, {"line": "O 1s", "atom": "O6", "which_is": "surface O bonded to H and 3 Y", "atoms_like_it_with_itself": 1, "bond_lengths_ang": {"H": [0.96], "Y": [2.34, 2.4, 2.46]}, "height_over_the_clean_face's_outermost_heavy_atom_ang": -0.5, "binding_energy_eV": {"r²SCAN": 536.68, "HSE06": 536.66, "PBEsol": 536.7}, "shifts": [{"from": "the substrate's own line", "eV": {"r²SCAN": 2.7, "HSE06": 2.74, "PBEsol": 2.48}, "initial-state_part_in_r²SCAN_eV": 1.44, "final-state_part_in_r²SCAN_eV": 1.26}], "in_r²SCAN": {"bader_charge_without_and_with_the_hole_e": [-1.41, null], "correction_for_the_hole's_images_already_included_eV": 1.68}}], "agreement_of_the_functionals": {"shifts_whose_sign_they_agree_on": 8, "shifts_whose_sign_they_disagree_on": 0, "their_mean_span": "0.12 eV, or 7% of the shifts' mean size"}, "clean_face's_top_atoms'_binding_energies_in_r²SCAN_eV": ["Y bonded to 4 O and 2 F, 1.0 Å deep: 161.66", "O bonded to 3 Y, 0.5 Å deep: 533.51", "Y bonded to 5 O and F, 1.2 Å deep: 161.37", "Y bonded to 3 O and 3 F, 1.3 Å deep: 162.01", "Y bonded to 5 O, 1.1 Å deep: 160.96", "O bonded to 4 Y, 1.8 Å deep: 533.85"], "structure": {"about": "In Å, with z along the outward normal. The atoms with lines are numbered, and the rest of the species and the slab's nearest atoms follow.", "cell_ang": [[14.966, 0.0, 0.0], [-7.483, 12.961, 0.0], [0.0, 0.0, 22.0]], "atoms": ["O1 0.00 0.00 0.00", "C2 -0.66 0.57 0.94", "O3 -1.64 1.32 0.73", "C4 -0.20 0.34 2.35", "Y5 -0.63 -1.97 -1.55", "O6 -2.30 3.92 -0.67", "H 0.74 0.88 2.50", "H 0.03 -0.72 2.50", "H -0.94 0.68 3.07", "H -2.35 4.00 0.28", "O 1.36 -1.08 -2.01", "O -2.31 -0.51 -1.93", "O -2.47 -3.11 -0.90", "O -0.63 -1.85 -3.83", "O -0.08 -4.16 -2.15", "Y -4.36 4.57 -1.58", "Y -2.24 1.62 -1.53", "Y -0.10 4.62 -1.35", "Y 1.70 1.08 -1.56", "O -0.14 2.40 -1.89", "O -4.33 2.31 -2.12", "O -4.04 6.53 -0.66", "F 1.80 -3.27 -0.04", "F -4.55 0.18 -0.06", "O -0.65 4.69 -3.53", "O -0.46 6.79 -0.84", "O -3.82 4.61 -3.71", "Y -2.11 -5.14 -1.51", "Y -0.37 -4.01 -4.39", "Y -2.50 -0.66 -4.22", "Y 1.52 -1.11 -4.24", "Y -4.17 -1.75 -1.32"]}, "run_times": ["the ground state of a slab in VASP, in PBEsol and then r²SCAN and then HSE06, with its answer to a field (134 atoms): 7,985 s on 16 vCPUs (Intel Xeon).", "a core hole of a slab in VASP, in PBEsol and then r²SCAN and then HSE06, 6 runs (134 atoms): 2,476 to 4,309 s each on 16 vCPUs (AMD EPYC, Intel Xeon)."]}